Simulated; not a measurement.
{"material": "A free film of rutile (P4₂/mnm) TiO2 with (110) faces, 6 layers of cations thick, in a 2×1 cell, at its crystal's own lattice, bare, doped with 1 × (1 Ca for Ti and 1 O vacancy) in the cell", "series": ["A free film of rutile (P4₂/mnm) TiO2 with (110) faces, 6 layers of cations thick, in a 2×1 cell, at its crystal's own lattice, bare, doped with 1 × (a dopant's neutral group) in the cell. What changes is the dopant.", "A free film of TiO2, 6 layers of cations thick, with 4 in each, at its crystal's own lattice, doped with 1 × (1 Ca for Ti and 1 O vacancy) in the cell. What changes is the phase and its face."], "method": "Plane-wave PAW DFT in VASP 6.6.1, with static nuclei and a 600 eV cutoff, on a neutral periodic film of Ti23CaO47 with 14 Å of vacuum and a dipole correction. It was cut from the crystal's r²SCAN+rVV10 structure (indexed on a cell of 4.584, 4.584 and 2.951 Å at 90.0°, 90.0° and 90.0°), with a face of 5.901 × 6.483 Å at 90.0°. Energies are on a 2×1 k-mesh that is shifted off Γ. Levels are on a 2×2 one with Γ, which can miss a band's edge, and so are HSE06's energies, as differences from r²SCAN+rVV10's. One-shot HSE06 is HSE06's energy and levels on r²SCAN+rVV10's orbitals, without self-consistency. There is no vibrational energy, substrate or electrode. The cell has 24 cation sites, 4 in each layer, so the dopants aren't dilute. At each depth the learned potential PET-MAD, with an electrostatic term of ours, searched their sites and surroundings, from the undoped film's r²SCAN+rVV10 structure. The dopants stay in the named layers of cations, or for an anion beside them, and anything that only balances their charge may lie about a layer further. The middle is only 2 layers under a face's, so it isn't the bulk. It is both central layers, which dopants may share, so the sign of the vacuum's step there can depend on which the search took. r²SCAN+rVV10 relaxed the lowest few, with every atom free and steps from PET-MAD, and the other functionals' values are single points on the lowest that keeps the phase, or failing that the lowest. For the solution energy the undoped film takes up 1 cation of rock-salt CaO and gives off 1 cation of rutile TiO2. By our own mark, a doped film keeps its phase if the bonds of the half of its cations that lie furthest from the dopants are, as vectors, within 0.16 Å of the undoped film's on average.", "known_errors": ["r²SCAN+rVV10's segregation energies, against 4 estimated from annealed surfaces (Y in ZrO2 and Al2O3, Ca in MgO and Mg in Al2O3): 143% off on average (our mark is 50%), and 3 are too large in size; 4 of 4 have the right sign. This missed our marks. Their trends across dopants, and the solution energies, are unchecked.", "The crystals' ionisation energies in HSE06, one-shot or self-consistent, against 9 from photoemission on oxides and GaN: 7% off on average (our mark is 10%), and 3 are too large in size; the changes between them are 71% off (mark 50%), and 24 of 27 go the right way. This missed our marks.", "A search with twice the effort, from another seed, found a lower form, by over 0.05 eV a cell, in 3 of 35 of the dopants' depths that keep their phase. The largest gain was 1.05 eV a cell, or 70% of their mean solution energy.", "In PBEsol, Quantum ESPRESSO's energies for each area differ from VASP's by 1.1% on average, in 82 of our bare films.", "On average over the 83 of our bare TiO2 films that had both, one-shot HSE06 differs from self-consistent HSE06 by 1.2% in the energy for each area, -0.04 eV (-0.4%) in the ionisation energy and +0.40 eV (+10.1%) in the gap.", "All these functionals put the anatase, brookite and α-PbO₂-type crystals under rutile, but calorimetry has the first two 27 and 7 meV per cation over it (Ranade et al., 2002), so comparisons of TiO2's phases are biased against rutile.", "A dopant's own empty level may be further off. One-shot gaps are wider than self-consistent ones by 10% in TiO2, 32% in CeO2, and within 5% of them in our other compounds that had both.", "A doped film often has several nearly tied forms, and which is lowest can change the vacuum's step by 1 eV, or as much as its whole size."], "doubts": ["Some of these results are doubtful; see the notes after them."], "thickness_at_the_crystal's_density_nm": 1.94, "segregation_energy_eV_per_Ca": {"about": "The film's energy with the dopants there, over that with them in its middle.", "in the top layer": {"r²SCAN+rVV10": -1.487, "r²SCAN": -1.412, "PBEsol": -1.248, "LDA": -1.323, "one-shot HSE06": -1.423, "methods_agree_on_the_sign": "yes"}, "in the second layer": {"r²SCAN+rVV10": 0.093, "r²SCAN": 0.02, "PBEsol": -0.041, "LDA": 0.184, "one-shot HSE06": -0.13, "methods_agree_on_the_sign": "no"}}, "about_the_edges": "Against the vacuum beside each face. The film's own edges are its last filled and first empty levels, wherever in the film they lie.", "the_undoped_film's_own_edges_eV": {"r²SCAN+rVV10": {"top": {"ionisation_energy": 7.62, "electron_affinity": 5.25}, "bottom": {"ionisation_energy": 7.62, "electron_affinity": 5.26}, "gap": 2.36}, "one-shot HSE06": {"top": {"ionisation_energy": 8.31, "electron_affinity": 4.34}, "bottom": {"ionisation_energy": 8.31, "electron_affinity": 4.35}, "gap": 3.97}}, "about_the_sites": "Coordinations are Hoppe's effective ones, with their weighted bond lengths, and charges are Bader's. A vacancy's place is the undoped film's O site that is left over when the others are paired with the doped film's anions. Those often move so that two or more sites share the vacancy, and another of them, a few Å away, could then as well have been given.", "with_the_dopants": {"in the top layer": {"search": "PET-MAD relaxed 575 starts, of which 0 left the phase, and r²SCAN+rVV10 relaxed 1. Of PET-MAD's starts, 3 came from the forms that like dopants or hosts take.", "r²SCAN+rVV10_change_in_the_bonds_far_from_them_A": 0.02, "that_change_in_each_layer_from_the_top_A": [1.12, 0.17, 0.06, 0.03, 0.02, 0.01], "solution_energy_eV_per_Ca": {"r²SCAN+rVV10": 0.093, "r²SCAN": 0.086, "PBEsol": 0.063, "LDA": 0.04, "one-shot HSE06": -0.007, "methods_agree_on_the_sign": "too close to tell"}, "change_from_the_undoped_film_in_the_top's_vacuum_over_the_bottom's_eV": {"r²SCAN+rVV10": -1.03, "r²SCAN": -1.03, "PBEsol": -0.96, "LDA": -0.95}, "the_film's_own_edges_eV": {"r²SCAN+rVV10": {"top": {"ionisation_energy": 6.61, "electron_affinity": 4.31}, "bottom": {"ionisation_energy": 7.64, "electron_affinity": 5.33}, "gap": 2.3}, "one-shot HSE06": {"top": {"ionisation_energy": 7.3, "electron_affinity": 3.4}, "bottom": {"ionisation_energy": 8.32, "electron_affinity": 4.42}, "gap": 3.9}}, "r²SCAN+rVV10_sites": [{"what": "Ca", "depth_under_the_top_layer_A": -0.01, "coordination": 6.4, "bond_A": 2.449, "bader_charge_e": 1.64}, {"what": "O vacancy", "depth_under_the_top_layer_A": -0.05, "distances_to_those_before_A": [1.47]}]}, "in the second layer": {"search": "PET-MAD relaxed 813 starts, of which 0 left the phase, and r²SCAN+rVV10 relaxed 5. Of PET-MAD's starts, 4 came from the forms that like dopants or hosts take. The others ended +0.02, +0.11, +0.31 and +0.38 eV from this one.", "r²SCAN+rVV10_change_in_the_bonds_far_from_them_A": 0.02, "that_change_in_each_layer_from_the_top_A": [1.02, 0.42, 0.07, 0.03, 0.01, 0.01], "solution_energy_eV_per_Ca": {"r²SCAN+rVV10": 1.673, "r²SCAN": 1.519, "PBEsol": 1.27, "LDA": 1.546, "one-shot HSE06": 1.286, "methods_agree_on_the_sign": "yes"}, "change_from_the_undoped_film_in_the_top's_vacuum_over_the_bottom's_eV": {"r²SCAN+rVV10": -0.31, "r²SCAN": -0.3, "PBEsol": -0.24, "LDA": -0.24}, "the_film's_own_edges_eV": {"r²SCAN+rVV10": {"top": {"ionisation_energy": 7.33, "electron_affinity": 4.96}, "bottom": {"ionisation_energy": 7.63, "electron_affinity": 5.27}, "gap": 2.37}, "one-shot HSE06": {"top": {"ionisation_energy": 8.02, "electron_affinity": 4.04}, "bottom": {"ionisation_energy": 8.32, "electron_affinity": 4.35}, "gap": 3.98}}, "r²SCAN+rVV10_sites": [{"what": "Ca", "depth_under_the_top_layer_A": 2.39, "coordination": 5.3, "bond_A": 2.293, "bader_charge_e": 1.61}, {"what": "O vacancy", "depth_under_the_top_layer_A": -0.03, "distances_to_those_before_A": [3.5]}]}, "in the middle": {"search": "PET-MAD relaxed 577 starts, of which 0 left the phase, and r²SCAN+rVV10 relaxed 1. Of PET-MAD's starts, 5 came from the forms that like dopants or hosts take.", "r²SCAN+rVV10_change_in_the_bonds_far_from_them_A": 0.02, "that_change_in_each_layer_from_the_top_A": [0.02, 0.06, 0.69, 0.08, 0.03, 0.01], "solution_energy_eV_per_Ca": {"r²SCAN+rVV10": 1.58, "r²SCAN": 1.498, "PBEsol": 1.311, "LDA": 1.363, "one-shot HSE06": 1.416, "methods_agree_on_the_sign": "yes"}, "change_from_the_undoped_film_in_the_top's_vacuum_over_the_bottom's_eV": {"r²SCAN+rVV10": -0.37, "r²SCAN": -0.37, "PBEsol": -0.36, "LDA": -0.36}, "the_film's_own_edges_eV": {"r²SCAN+rVV10": {"top": {"ionisation_energy": 7.39, "electron_affinity": 5.2}, "bottom": {"ionisation_energy": 7.77, "electron_affinity": 5.58}, "gap": 2.19}, "one-shot HSE06": {"top": {"ionisation_energy": 8.08, "electron_affinity": 4.32}, "bottom": {"ionisation_energy": 8.46, "electron_affinity": 4.69}, "gap": 3.77}}, "r²SCAN+rVV10_sites": [{"what": "Ca", "depth_under_the_top_layer_A": 6.72, "coordination": 5.4, "bond_A": 2.271, "bader_charge_e": 1.58}, {"what": "O vacancy", "depth_under_the_top_layer_A": 6.59, "distances_to_those_before_A": [1.34]}]}}, "r²SCAN+rVV10_structure_with_the_dopants_in_the_top_layer": {"cell_A": [[5.901, 0.0, 0.0], [0.0, 6.483, 0.0], [0.0, 0.0, 32.8]], "fractional_positions": {"O": "0.8275 0.9421 0.7872; 0.2716 0.9247 0.7829; 0.2656 0.3435 0.7618; 0.8126 0.3202 0.7609; 0.5951 0.6534 0.7488; 0.5294 0.0737 0.7139; 0.0240 0.9944 0.7122; 0.0187 0.5175 0.6859; 0.5157 0.4727 0.6842; 0.2819 0.8134 0.6530; 0.7567 0.8126 0.6529; 0.2594 0.2000 0.6489; 0.7797 0.2013 0.6486; 0.0179 0.5124 0.6089; 0.5202 0.5119 0.6087; 0.5200 0.0047 0.5910; 0.0197 0.9920 0.5907; 0.2680 0.3051 0.5506; 0.7710 0.3049 0.5505; 0.2696 0.6991 0.5493; 0.7691 0.6993 0.5492; 0.5191 0.0026 0.5131; 0.0197 0.0042 0.5130; 0.5189 0.4996 0.4893; 0.0188 0.5001 0.4892; 0.7688 0.8069 0.4518; 0.2685 0.8069 0.4518; 0.7685 0.1952 0.4514; 0.2686 0.1952 0.4514; 0.0186 0.5013 0.4119; 0.5188 0.5016 0.4118; 0.5187 0.0008 0.3913; 0.0187 0.0010 0.3913; 0.2687 0.6998 0.3513; 0.7685 0.6998 0.3513; 0.2689 0.3028 0.3512; 0.7686 0.3028 0.3512; 0.0186 0.0015 0.3135; 0.5186 0.0015 0.3135; 0.0182 0.5022 0.2905; 0.5182 0.5023 0.2904; 0.7680 0.1909 0.2486; 0.2681 0.1909 0.2485; 0.2681 0.8144 0.2484; 0.7681 0.8144 0.2484; 0.5179 0.5025 0.2128; 0.0179 0.5025 0.2128", "Ti": "0.5533 0.9130 0.7610; 0.0453 0.1119 0.7610; 0.5374 0.3713 0.7360; 0.0234 0.0068 0.6537; 0.5234 0.0161 0.6527; 0.2503 0.5116 0.6490; 0.7660 0.5117 0.6444; 0.2700 0.0010 0.5536; 0.7717 0.0010 0.5533; 0.5190 0.5018 0.5479; 0.0197 0.5016 0.5461; 0.5203 0.0010 0.4558; 0.0203 0.0015 0.4555; 0.7676 0.5010 0.4482; 0.2702 0.5010 0.4480; 0.7689 0.0004 0.3561; 0.2691 0.0004 0.3561; 0.0189 0.5007 0.3461; 0.5189 0.5008 0.3459; 0.0182 0.0028 0.2589; 0.5182 0.0028 0.2589; 0.2676 0.5030 0.2451; 0.7678 0.5030 0.2451", "Ca": "0.0106 0.6333 0.7531"}}, "notes_on_the_results": {"doubts": ["With the dopants in the second layer, the O vacancy has ended at or partly at the top face, so the values there include its own segregation."]}, "run_times": ["a crystal's r²SCAN+rVV10 relaxation in VASP, with steps from PET-MAD, 3 runs (2 to 6 atoms): 96 to 370 s each on 8 vCPUs (AMD EPYC, Intel Xeon).", "a search of the faces with the learned potential PET-MAD, 4 runs (36 to 72 atoms): 146 to 462 s each on 16 vCPUs (AMD EPYC).", "a film's r²SCAN+rVV10 relaxation in VASP, with steps from PET-MAD, 16 runs (36 to 72 atoms): 961 to 3,173 s each on 16 vCPUs (AMD EPYC, Intel Xeon).", "a crystal's r²SCAN+rVV10 relaxation in VASP, with steps from PET-MAD, 2 runs (12 to 24 atoms): 394 to 976 s each on 16 vCPUs (AMD EPYC, Intel Xeon).", "a search of the dopants' sites with the learned potential PET-MAD, 12 runs (71 atoms): 137 to 1,277 s each on 32 vCPUs (AMD EPYC, Intel Xeon).", "a search of the dopants' sites with the learned potential PET-MAD, 4 runs (71 atoms): 46 to 78 s each on 8 vCPUs (AMD EPYC, Intel Xeon).", "a film's single points in VASP, in r²SCAN+rVV10, r²SCAN, PBEsol and the LDA, with Bader's charges by critic2, 4 runs (71 to 72 atoms): 1,262 to 3,639 s each on 16 vCPUs (AMD EPYC, Intel Xeon).", "a film's one-shot HSE06 single point in VASP, after one in r²SCAN+rVV10, 4 runs (71 to 72 atoms): 1,897 to 3,984 s each on 16 vCPUs (AMD EPYC, Intel Xeon).", "a crystal's single points in VASP, in r²SCAN+rVV10, r²SCAN, PBEsol and the LDA, with Bader's charges by critic2, 3 runs (2 to 12 atoms): 56 to 170 s each on 8 vCPUs (AMD EPYC).", "a crystal's one-shot HSE06 single point in VASP, after one in r²SCAN+rVV10, 3 runs (2 to 12 atoms): 34 to 351 s each on 8 vCPUs (AMD EPYC)."]}